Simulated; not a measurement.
{"formula": "BaMg2(PO4)2", "space_group": "P-3", "property": "phonon spectrum", "method": {"name": "harmonic phonons by finite displacements in r²SCAN", "program": "Our DFT code for the forces and phonopy 4.13 for the interpolation, with our own scripts for the force constants and sums", "known_error": "In our tests of r²SCAN, 11 of 136 crystals with a measured structure had an imaginary mode, and in 7 crystals whose lowest mode was at 20i to 73i cm⁻¹, VASP's lay within 9 cm⁻¹ of it."}, "notes": ["The force constants are from frozen waves at 4 distinct wavevectors, on a superlattice that is at least 10 Å across.", "The LO–TO splitting is from Born charges and ε∞ found by perturbation theory in our DFT code with r²SCAN.", "The optical frequencies at Γ are without the shift of the longitudinal modes.", "The zone's boundary is listed only where a wave doubles the cell.", "The dispersion's lines are in the reciprocal axes of the conventional cell, and run from Γ up to the wave that doubles the primitive cell. A point with * is interpolated, which is least sure for the lowest branches, and can make a real mode imaginary. At ζ = 0 the longitudinal modes have their shift for that direction.", "A negative frequency is an imaginary one.", "The remaining notes are on the crystal's structure and ground state.", "The gap in r²SCAN is typically 20 to 30% too narrow, by our tests."], "caution": "Some of these results are doubtful; see the notes after them.", "values": {"has_imaginary_modes": true, "most_imaginary_frequency_cm-1": -33, "most_imaginary_at": "L", "highest_frequency_cm-1": 1258, "optical_frequencies_at_gamma_cm-1": [69, 69, 77, 77, 102, 117, 117, 152, 152, 155, 201, 278, 351, 351, 360, 363, 363, 454, 465, 465, 479, 479, 581, 581, 585, 585, 620, 702, 984, 985, 1006, 1006, 1017, 1017, 1175, 1187], "highest_longitudinal_frequency_at_gamma_cm-1": 1258, "frequencies_at_zone_boundary_cm-1": {"L": [-33, 65, 71, 79, 85, 97, 126, 131, 133, 146, 154, 204, 208, 244, 265, 334, 337, 337, 346, 392, 427, 462, 467, 496, 497, 580, 593, 593, 598, 643, 662, 981, 982, 1019, 1020, 1057, 1074, 1172, 1175], "M": [-15, 48, 59, 75, 76, 112, 125, 131, 136, 152, 155, 203, 216, 249, 259, 333, 337, 338, 345, 390, 432, 460, 469, 486, 492, 582, 584, 594, 600, 649, 667, 981, 982, 1018, 1019, 1069, 1080, 1166, 1167], "A": [39, 39, 57, 57, 76, 76, 100, 106, 124, 124, 135, 145, 145, 203, 282, 355, 355, 359, 359, 363, 470, 470, 475, 475, 488, 582, 582, 583, 583, 647, 703, 984, 987, 1006, 1006, 1017, 1017, 1187, 1258]}, "dispersion_cm-1": {"(ζ, 0, 0)": {"ζ = 0": [0, 0, 0, 69, 77, 77, 89, 102, 117, 140, 152, 152, 155, 201, 278, 351, 360, 363, 363, 382, 454, 465, 479, 479, 488, 581, 585, 585, 597, 620, 702, 984, 985, 1006, 1017, 1017, 1097, 1175, 1187], "ζ = 1/4*": [34, 47, 51, 70, 84, 95, 108, 126, 138, 145, 154, 165, 175, 212, 271, 343, 349, 352, 360, 386, 444, 466, 474, 485, 486, 579, 582, 589, 601, 631, 688, 980, 983, 1012, 1018, 1042, 1092, 1170, 1176], "ζ = 1/2": [-15, 48, 59, 75, 76, 112, 125, 131, 136, 152, 155, 203, 216, 249, 259, 333, 337, 338, 345, 390, 432, 460, 469, 486, 492, 582, 584, 594, 600, 649, 667, 981, 982, 1018, 1019, 1069, 1080, 1166, 1167]}, "(ζ, ζ, 0)": {"ζ = 0": [0, 0, 0, 69, 77, 77, 89, 102, 117, 140, 152, 152, 155, 201, 278, 351, 360, 363, 363, 382, 454, 465, 479, 479, 488, 581, 585, 585, 597, 620, 702, 984, 985, 1006, 1017, 1017, 1097, 1175, 1187], "ζ = 1/3*": [52, 52, 59, 90, 98, 98, 134, 134, 152, 176, 185, 185, 194, 236, 236, 339, 340, 340, 343, 410, 410, 462, 481, 481, 482, 573, 573, 596, 620, 656, 656, 982, 982, 1020, 1041, 1066, 1066, 1164, 1164], "ζ = 1/2": [-15, 48, 59, 75, 76, 112, 125, 131, 136, 152, 155, 203, 216, 249, 259, 333, 337, 338, 345, 390, 432, 460, 469, 486, 492, 582, 584, 594, 600, 649, 667, 981, 982, 1018, 1019, 1069, 1080, 1166, 1167]}, "(0, 0, ζ)": {"ζ = 0": [0, 0, 0, 69, 69, 77, 77, 117, 117, 125, 152, 152, 155, 205, 278, 351, 351, 360, 363, 363, 465, 465, 479, 479, 491, 581, 581, 585, 585, 649, 702, 984, 988, 1006, 1006, 1017, 1017, 1187, 1258], "ζ = 1/4*": [26, 26, 58, 62, 62, 78, 78, 120, 120, 121, 148, 149, 149, 204, 280, 353, 353, 362, 362, 362, 467, 467, 478, 478, 490, 581, 581, 584, 584, 648, 703, 984, 988, 1006, 1006, 1017, 1017, 1187, 1258], "ζ = 1/2": [39, 39, 57, 57, 76, 76, 100, 106, 124, 124, 135, 145, 145, 203, 282, 355, 355, 359, 359, 363, 470, 470, 475, 475, 488, 582, 582, 583, 583, 647, 703, 984, 987, 1006, 1006, 1017, 1017, 1187, 1258]}}, "density_of_states": {"bin_width_cm-1": 100, "percent_of_modes": [14, 18, 6, 13, 13, 8, 7, 0, 0, 5, 10, 5, 0], "percent_imaginary": 0.2}, "mean_frequency_cm-1": null, "zero_point_energy_meV_per_atom": null, "vibrational_entropy_J_per_K_mol_atoms": null, "isochoric_heat_capacity_J_per_K_mol_atoms": null}, "structure": {"cell": {"a": 5.338, "c": 8.069}, "sites": [["Ba", "1a", 0, 0, 0], ["Mg", "2d", "1/3", "2/3", 0.3099], ["P", "2d", "1/3", "2/3", 0.7309], ["O", "2d", "1/3", "2/3", 0.5435], ["O", "6g", 0.0337, 0.438, 0.7984]], "relaxed_in": "r²SCAN", "starting_structure": "a calculated one, made by putting other elements into a structure from the Materials Project or the Crystallography Open Database and relaxing it with the learned potential PET-OMat"}, "ground_state": {"method": "r²SCAN", "program": "our DFT code", "energy_above_hull_meV_per_atom": 26, "magnetic_order": "none"}, "notes_on_the_results": {"notes": ["There are imaginary modes at 2 of the 4 wavevectors that were calculated. The lowest calculated mode is 33i cm⁻¹ at L. It has 47% of its kinetic energy on Ba and 36% on O, and moves the atoms mostly perpendicular to c. O moves furthest. So the crystal would distort at 0 K, unless zero-point motion prevents it. Heat can make such a structure stable, which harmonic phonons can't show.", "The sums over the modes don't count as values, since they need every mode to be real. With every imaginary mode, which is 0.2% of all, taken as a real one of the same size, the sums over the zone give a mean frequency of 467 cm⁻¹, a zero-point energy of 86.9 meV per atom, and at 298 K an entropy of 19.6 and a heat capacity of 16.6 J/(K·mol of atoms). The lowest gap in the spectrum runs from 283 to 332 cm⁻¹.", "The remaining notes are on the crystal's structure and ground state.", "The crystal lies 26 meV per atom above another structure of this formula, one from OQMD in space group R-3."]}, "run_times": {"this_property": ["Our DFT code, r²SCAN single point, 15 runs (13 atoms, 72 k-points): 12 to 22 s each on 4 vCPUs (AMD EPYC), summing to 4.8 min.", "Our DFT code, r²SCAN single point, 49 runs (26 atoms, 36 k-points): 7 to 13 s each on 16 vCPUs, summing to 8.3 min.", "Our DFT code, r²SCAN DFPT permittivity and Born charges with their ground state (13 atoms, 48 k-points, further k-points of its own for the field's response): 12 s on 4 vCPUs (AMD EPYC 9R45).", "phonopy, phonon spectrum and thermal properties from given force constants (13 atoms): 13 s on 4 vCPUs (Intel Xeon).", "phonopy, phonon density of states from given force constants (13 atoms): 6 s on 4 vCPUs (Intel Xeon).", "phonopy, phonon dispersion from given force constants (13 atoms): 1 s on 4 vCPUs (Intel Xeon).", "Together these used 2.6 vCPU-hours."]}}